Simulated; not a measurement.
{"formula": "ZnGa2Se4", "space_group": "I-4", "property": "point defect", "of": {"defect": "Se on Zn's site"}, "method": {"name": "r²SCAN supercell at one k-point, searched from several starting structures in PBEsol, corrected for its size, and set against HSE06's band edges", "program": "VASP 6.6.1, with our DFT code for the band edges and the permittivity, and pydefect 0.10.1 for the correction", "known_error": "This sort of defect wasn't checked systematically, but donors' levels deeper than 0.1 eV were 0.4 eV from measured ones on average, and anion vacancies' 0.6 eV; formation energies were 0.5 eV off for Schottky and Frenkel pairs, nearly all in halides, and a like calculation of neutral oxygen vacancies was 0.8 eV off."}, "notes": ["Charges from +4 to −2 were calculated, in a supercell of 56 atoms whose images lie 11.1 Å apart. There, at one mean-value k-point, away from Γ, VASP relaxed 27 defect structures with PBEsol, and then, with r²SCAN, the best at each charge that the defect held. A relaxation stops, often at its first step in the second functional, once it is predicted to gain under 4 meV more in the first or 8 meV in the second, and that gain is counted. One that runs out of steps may have up to 50 meV left. The size correction (after Kumagai and Oba) uses a static permittivity of 9.6 to 10.1 by axis.", "The remaining notes are on the crystal's structure and ground state.", "The gap in r²SCAN is typically 20 to 30% too narrow, by our tests."], "caution": "Some of these results are doubtful; see the notes after them.", "structure": {"cell": {"a": 5.569, "c": 10.929}, "sites": [["Zn", "2a", 0, 0, 0], ["Ga", "2b", 0, 0, 0.5], ["Ga", "2c", 0, 0.5, 0.25], ["Se", "8g", 0.2362, 0.257, 0.6322]], "relaxed_in": "r²SCAN", "starting_structure": "a calculated one from the Materials Project"}, "values": {"host_band_gap_eV": 2.52, "stable_charges": [2, 1, 0, -1, -2], "transition_levels": [{"charges": "+2/+1", "above_valence_band_eV": 0.18, "below_conduction_band_eV": 2.34}, {"charges": "+1/0", "above_valence_band_eV": 0.67, "below_conduction_band_eV": 1.85}, {"charges": "0/-1", "above_valence_band_eV": 1.8, "below_conduction_band_eV": 0.71}, {"charges": "-1/-2", "above_valence_band_eV": 1.87, "below_conduction_band_eV": 0.65}], "formation_energy_with_fermi_level_at_valence_band_top_eV": {"+2": 0.52, "+1": 0.7, "0": 1.37, "-1": 3.17, "-2": 5.04}, "formation_energy_with_fermi_level_in_mid_gap_eV": 1.37, "growth_for_these_energies": {"favours_the_defect": "most", "chemical_potentials_from_elements_at_0_K_eV": {"Se": 0.0, "Zn": -1.89}, "in_equilibrium_with": ["elemental Se", "solid Ga₂Se₃ from the Materials Project"]}, "opposite_growth": {"chemical_potentials_from_elements_at_0_K_eV": {"Se": -0.93, "Zn": -0.77}, "in_equilibrium_with": ["solid ZnSe from the Materials Project", "solid GaSe from the Materials Project"], "adds_to_formation_energy_eV": 2.05}, "unpaired_electrons": {"+2": 0, "+1": 1, "0": 0, "-1": 1, "-2": 0}, "capture_of_a_carrier": {"charge_before": -1, "captures": "hole", "zero_phonon_line_eV": 1.8, "relaxation_energy_eV": 0.79, "mean_phonon_energy_meV": 15, "huang_rhys_factor": 52.7, "classical_barrier_to_nonradiative_capture_eV": 0.32, "emission_peak_if_radiative_eV": 1.01, "emission_width_at_300_K_eV": 0.48}}, "ground_state": {"method": "r²SCAN", "program": "our DFT code", "energy_above_hull_meV_per_atom": 0, "magnetic_order": "none"}, "notes_on_the_results": {"notes": ["Aligned by the mean electrostatic potential, HSE06's valence-band top lies 0.28 eV below r²SCAN's, and its conduction-band bottom 0.21 eV above r²SCAN's, whose gap is 2.02 eV with the supercell's settings. Unless it is said below, a deep level stays put while those edges move, so its depth changes by that edge's shift.", "At a charge of +2, it has 4 Se at 2.51 to 2.67 Å, where Zn had 4 Se at 2.47 Å. At a charge of +1, with one unpaired electron and 83% of the atoms' spin on two Se, it has 3 Se at 2.53 to 2.61 Å, where Zn had 4 Se at 2.47 Å (of which 1 Se is now 3.10 Å away), and lies 0.6 Å off the site. At a charge of 0, it has 3 Se at 2.51 to 2.62 Å, where Zn had 4 Se at 2.47 Å (of which 1 Se is now 3.45 Å away), and lies 0.9 Å off the site. At a charge of −1, with one unpaired electron and 78% of the atoms' spin on two Se, it has 3 Se at 2.50 to 2.99 Å, where Zn had 4 Se at 2.47 Å (of which 1 Se is now 3.42 Å away), and lies 1.1 Å off the site. At a charge of −2, it has 2 Se at 2.40 to 2.73 Å and 1 Ga at 2.42 Å, where Zn had 4 Se at 2.47 Å (of which 2 Se are now 3.39 to 3.43 Å away), and lies 1.4 Å off the site, and one Se atom has moved 0.9 Å away from the defect's site.", "At a charge of −1 the defect can capture a hole from the valence-band top, which frees 1.80 eV. The atoms then move, by 6.9 amu^½ Å in mass-weighted distance, and give 0.79 eV to phonons, so the emission peaks at 1.01 eV. Of that relaxation, 0.07 eV is the correction for the cell's size, mostly for the ions' polarisation beyond it. The motion and its forces are only those within the cell. By the forces that set off that motion, the phonons' mean energy is 15 meV, and so the Huang–Rhys factor is 53. That makes the band 0.26 eV wide at half its height in the cold, and 0.48 eV at 300 K. The two states' parabolas cross 0.32 eV up, which is the classical barrier to capture without light. Any error in HSE06's gap passes into these energies. Stiff modes rule the phonons' mean energy, so the Huang–Rhys factor is a lower bound. In our tests in GaN, this method's emission peaks were 0.15 to 0.9 eV too low.", "That near the valence-band top, and at so high a charge, (+2/+1) may not lie in the gap at all, given the error of the correction for the cell's size.", "The level (+2/+1) lies inside r²SCAN's own valence band, and would leave the gap if it moved with that edge to HSE06's. The charge −1 is stable by only 0.03 eV, which is within this method's error, so it may not be stable at all. Only the nearest neighbours are listed, so longer bonds may be left out. HSE06 often makes so wide a gap too narrow, by a few tenths of an eV or, in the widest, by over 2 eV, so levels may lie further from one edge or both than is given, and one just inside the true gap may be missed. The edges' error also passes into the formation energies of charged states, and of those with a shallow or localised carrier."]}, "run_times": {"this_property": ["Our DFT code, r²SCAN single point (7 atoms, 4×4×4 k-mesh): 7 s on 4 vCPUs (AMD EPYC).", "Our DFT code, HSE06 single point with band energies (7 atoms, 4×4×4 k-mesh, bands at 2 k-points): 37 s on 16 vCPUs (AMD EPYC).", "Our DFT code, r²SCAN single point with band energies (7 atoms, 128 k-points, bands at 4 k-points): 13 s on 4 vCPUs (AMD EPYC).", "Our DFT code, r²SCAN DFPT Γ-point phonons, permittivity and Born charges with their ground state (7 atoms, 5×5×5 k-mesh, further k-points of its own for the field's response): 41 s on 16 vCPUs (AMD EPYC).", "pydefect, finite-size charge corrections, 26 runs: 2 to 3 s each on 4 vCPUs, summing to 56 s.", "Its runs, timed or not, include those on the perfect crystal, and any on an element, but not those behind its hull of competing phases."]}}